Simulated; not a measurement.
{"series": "Ions by the loss of H from AsH₃₋ₙ(OiPr)ₙ, in the gas", "what_changes": "the number of H ligands that OiPr replaces, n", "about": "These values are gathered from the members' own records, and the series may have further members that aren't given here. A pair of members is compared in the methods that have both. The methods disagree on it if two put it in opposite orders, each by more than any stated margin, and it's otherwise too close to tell if one is within that margin. Signs are counted likewise. A percentage is null where the mean size is within the margin. Agreement between methods doesn't show that they're right.", "quantities": [{"quantity": "the threshold at 0 K of dissociative attachment, with the electron on what is lost, in eV", "methods_and_checks": ["A threshold is the least energy that an electron has to bring for the parts at rest, with no barrier or resonance calculated, and a negative one means that the step gives out energy. Single points in PySCF, in a triple-zeta basis with diffuse functions (quadruple zeta for CCSD(T)), on ωB97X-D3(BJ) structures, with a shared spin–orbit shift and, unless the value is vertical, zero-point energy. A member may never have been made. Each ion has the lowest form that any start reached. Other isomers weren't searched for, and may lie lower. Thresholds of attachment aren't checked against measurements."], "members": [{"member": "e⁻ + AsH3 → AsH2 + H⁻", "ωB97M-V": 2.33, "PBE0-D3(BJ)": 2.45, "r²SCAN-D4": 2.38, "B2GP-PLYP-D3(BJ)": 2.52, "CCSD(T)": 2.39}, {"member": "e⁻ + AsH2(OiPr) → AsH(OiPr) + H⁻", "ωB97M-V": 2.14, "PBE0-D3(BJ)": 2.24, "r²SCAN-D4": 2.15, "B2GP-PLYP-D3(BJ)": 2.33, "CCSD(T)": 2.22}, {"member": "e⁻ + AsH(OiPr)2 → As(OiPr)2 + H⁻", "ωB97M-V": 2.12, "PBE0-D3(BJ)": 2.21, "r²SCAN-D4": 2.13, "B2GP-PLYP-D3(BJ)": 2.31, "CCSD(T)": 2.21}], "agreement": {"margin": 0.05, "all methods": {"on_each_member's_sign": {"agree": 3, "disagree": 0}, "on_each_pair's_order": {"agree": 2, "disagree": 0, "too_close_to_tell": 1}}, "PBE0-D3(BJ) against ωB97M-V": {"on_each_member's_sign": {"agree": 3, "disagree": 0}, "on_each_pair's_order": {"agree": 2, "disagree": 0, "too_close_to_tell": 1}, "mean_difference": 0.103, "mean_absolute_difference_as_percent_of_the_mean_size": 4.7, "mean_absolute_difference_in_changes_between_members_as_percent_of_their_mean_size": 14.3}, "r²SCAN-D4 against ωB97M-V": {"on_each_member's_sign": {"agree": 3, "disagree": 0}, "on_each_pair's_order": {"agree": 2, "disagree": 0, "too_close_to_tell": 1}, "mean_difference": 0.0233, "mean_absolute_difference_as_percent_of_the_mean_size": 1.1, "mean_absolute_difference_in_changes_between_members_as_percent_of_their_mean_size": 19.0}, "B2GP-PLYP-D3(BJ) against ωB97M-V": {"on_each_member's_sign": {"agree": 3, "disagree": 0}, "on_each_pair's_order": {"agree": 2, "disagree": 0, "too_close_to_tell": 1}, "mean_difference": 0.19, "mean_absolute_difference_as_percent_of_the_mean_size": 8.6, "mean_absolute_difference_in_changes_between_members_as_percent_of_their_mean_size": 0.0}, "CCSD(T) against ωB97M-V": {"on_each_member's_sign": {"agree": 3, "disagree": 0}, "on_each_pair's_order": {"agree": 2, "disagree": 0, "too_close_to_tell": 1}, "mean_difference": 0.0767, "mean_absolute_difference_as_percent_of_the_mean_size": 3.5, "mean_absolute_difference_in_changes_between_members_as_percent_of_their_mean_size": 14.3}}}, {"quantity": "the threshold at 0 K of dissociative ionisation, in eV", "methods_and_checks": ["A threshold is the least energy that an electron has to bring for the parts at rest, with no barrier or resonance calculated, and a negative one means that the step gives out energy. Single points in PySCF, in a triple-zeta basis with diffuse functions (quadruple zeta for CCSD(T)), on ωB97X-D3(BJ) structures, with a shared spin–orbit shift and, unless the value is vertical, zero-point energy. A member may never have been made. Each ion has the lowest form that any start reached. Other isomers weren't searched for, and may lie lower. The check that follows covers only the members that are marked as within it. On 16 measured thresholds of dissociative ionisation (of halomethanes, three hydrides and three carbonyls), ωB97M-V is off by a mean of 0.25 eV (2.1%), which passes the limit of 3% that was set beforehand, as do its trends."], "members": [{"member": "e⁻ + AsH3 → AsH2⁺ + H + 2 e⁻", "note": "It's within the check.", "ωB97M-V": 12.41, "PBE0-D3(BJ)": 12.53, "r²SCAN-D4": 12.72, "B2GP-PLYP-D3(BJ)": 12.38, "CCSD(T)": 12.46}, {"member": "e⁻ + AsH2(OiPr) → AsH(OiPr)⁺ + H + 2 e⁻", "ωB97M-V": 10.57, "PBE0-D3(BJ)": 10.55, "r²SCAN-D4": 10.56, "B2GP-PLYP-D3(BJ)": 10.46, "CCSD(T)": 10.6}, {"member": "e⁻ + AsH(OiPr)2 → As(OiPr)2⁺ + H + 2 e⁻", "ωB97M-V": 9.46, "PBE0-D3(BJ)": 9.4, "r²SCAN-D4": 9.36, "B2GP-PLYP-D3(BJ)": 9.32, "CCSD(T)": 9.5}], "agreement": {"margin": 0.05, "all methods": {"on_each_member's_sign": {"agree": 3, "disagree": 0}, "on_each_pair's_order": {"agree": 3, "disagree": 0}}, "PBE0-D3(BJ) against ωB97M-V": {"on_each_member's_sign": {"agree": 3, "disagree": 0}, "on_each_pair's_order": {"agree": 3, "disagree": 0}, "mean_difference": 0.0133, "mean_absolute_difference_as_percent_of_the_mean_size": 0.6, "mean_absolute_difference_in_changes_between_members_as_percent_of_their_mean_size": 6.1}, "r²SCAN-D4 against ωB97M-V": {"on_each_member's_sign": {"agree": 3, "disagree": 0}, "on_each_pair's_order": {"agree": 3, "disagree": 0}, "mean_difference": 0.0667, "mean_absolute_difference_as_percent_of_the_mean_size": 1.3, "mean_absolute_difference_in_changes_between_members_as_percent_of_their_mean_size": 13.9}, "B2GP-PLYP-D3(BJ) against ωB97M-V": {"on_each_member's_sign": {"agree": 3, "disagree": 0}, "on_each_pair's_order": {"agree": 3, "disagree": 0}, "mean_difference": -0.0933, "mean_absolute_difference_as_percent_of_the_mean_size": 0.9, "mean_absolute_difference_in_changes_between_members_as_percent_of_their_mean_size": 3.7}, "CCSD(T) against ωB97M-V": {"on_each_member's_sign": {"agree": 3, "disagree": 0}, "on_each_pair's_order": {"agree": 3, "disagree": 0}, "mean_difference": 0.04, "mean_absolute_difference_as_percent_of_the_mean_size": 0.4, "mean_absolute_difference_in_changes_between_members_as_percent_of_their_mean_size": 0.7}}}, {"quantity": "the threshold at 0 K of dissociative attachment, with the electron on what remains, in eV", "methods_and_checks": ["A threshold is the least energy that an electron has to bring for the parts at rest, with no barrier or resonance calculated, and a negative one means that the step gives out energy. Single points in PySCF, in a triple-zeta basis with diffuse functions (quadruple zeta for CCSD(T)), on ωB97X-D3(BJ) structures, with a shared spin–orbit shift and, unless the value is vertical, zero-point energy. A member may never have been made. Each ion has the lowest form that any start reached. Other isomers weren't searched for, and may lie lower. Thresholds of attachment aren't checked against measurements."], "members": [{"member": "e⁻ + AsH3 → AsH2⁻ + H", "ωB97M-V": 1.91, "PBE0-D3(BJ)": 1.87, "r²SCAN-D4": 1.89, "B2GP-PLYP-D3(BJ)": 1.9, "CCSD(T)": 1.89}, {"member": "e⁻ + AsH2(OiPr) → AsH(OiPr)⁻ + H", "ωB97M-V": 1.87, "PBE0-D3(BJ)": 1.85, "r²SCAN-D4": 1.87, "B2GP-PLYP-D3(BJ)": 1.88, "CCSD(T)": 1.87}, {"member": "e⁻ + AsH(OiPr)2 → As(OiPr)2⁻ + H", "ωB97M-V": 1.85, "PBE0-D3(BJ)": 1.86, "r²SCAN-D4": 1.88, "B2GP-PLYP-D3(BJ)": 1.87, "CCSD(T)": 1.87}], "agreement": {"margin": 0.05, "all methods": {"on_each_member's_sign": {"agree": 3, "disagree": 0}, "on_each_pair's_order": {"agree": 0, "disagree": 0, "too_close_to_tell": 3}}, "PBE0-D3(BJ) against ωB97M-V": {"on_each_member's_sign": {"agree": 3, "disagree": 0}, "on_each_pair's_order": {"agree": 0, "disagree": 0, "too_close_to_tell": 3}, "mean_difference": -0.0167, "mean_absolute_difference_as_percent_of_the_mean_size": 1.2, "mean_absolute_difference_in_changes_between_members_as_percent_of_their_mean_size": null}, "r²SCAN-D4 against ωB97M-V": {"on_each_member's_sign": {"agree": 3, "disagree": 0}, "on_each_pair's_order": {"agree": 0, "disagree": 0, "too_close_to_tell": 3}, "mean_difference": 0.00333, "mean_absolute_difference_as_percent_of_the_mean_size": 0.9, "mean_absolute_difference_in_changes_between_members_as_percent_of_their_mean_size": null}, "B2GP-PLYP-D3(BJ) against ωB97M-V": {"on_each_member's_sign": {"agree": 3, "disagree": 0}, "on_each_pair's_order": {"agree": 0, "disagree": 0, "too_close_to_tell": 3}, "mean_difference": 0.00667, "mean_absolute_difference_as_percent_of_the_mean_size": 0.7, "mean_absolute_difference_in_changes_between_members_as_percent_of_their_mean_size": null}, "CCSD(T) against ωB97M-V": {"on_each_member's_sign": {"agree": 3, "disagree": 0}, "on_each_pair's_order": {"agree": 0, "disagree": 0, "too_close_to_tell": 3}, "mean_difference": 0.0, "mean_absolute_difference_as_percent_of_the_mean_size": 0.7, "mean_absolute_difference_in_changes_between_members_as_percent_of_their_mean_size": null}}}]}